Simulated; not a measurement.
{"formula": "TiCl3", "space_group": "C2/c", "property": "Bader charges", "method": {"name": "r²SCAN+U+rVV10 (U = 1.4 eV on Ti), with Bader's analysis of the density", "program": "our DFT code", "known_error": "In our tests on over 100 crystals, our DFT code's and VASP's mean charges of an element differed by 0.01 e in the median, and by about 0.3 e at most, in perchlorates, where our DFT code's match a calculation with all the electrons."}, "notes": ["A Bader charge is not an oxidation state: in a salt it's usually smaller, and in an alloy it also counts how the atoms share the space.", "Our own script averages the atoms' charges, and gives any maximum of the density on a bond between two like atoms of a non-metal or metalloid to those atoms.", "The remaining notes are on the crystal's structure and ground state.", "In our tests on five chlorides and bromides, the gap in r²SCAN with a U was up to 1.5 eV too narrow.", "r²SCAN+U+rVV10 can choose the wrong magnetic order, or give one to a crystal that really has none.", "A U can give moments to a compound with one d electron that really has none, as it does the metal SrVO₃, and VO₂, whose ions really pair."], "caution": "The crystal's structure or ground state is in some doubt; see the notes after the results.", "structure": {"cell": {"a": 6.11, "b": 10.896, "c": 11.623, "beta": 90.52}, "sites": [["Ti", "4e", 0, 0.0054, 0.25], ["Ti", "4e", 0, 0.3287, 0.25], ["Cl", "8f", 0.1484, 0.1672, 0.1302], ["Cl", "8f", 0.1815, 0.156, 0.6311], ["Cl", "8f", 0.1811, 0.5099, 0.6313]], "relaxed_in": "r²SCAN+U+rVV10 (U = 1.4 eV on Ti)", "starting_structure": "a measured one from the Crystallography Open Database"}, "values": {"mean_charges_e": {"Ti": 1.92, "Cl": -0.64}, "mean_basin_volumes_Å3": {"Ti": 9.5, "Cl": 29.0}}, "ground_state": {"method": "r²SCAN+U+rVV10", "program": "our DFT code", "energy_above_hull_meV_per_atom": 0, "magnetic_order": "antiferromagnetic"}, "notes_on_the_results": {"notes": ["The remaining notes are on the crystal's structure and ground state.", "In its magnetic order, a distortion shifts atoms by up to 0.01 Å, which is averaged out in the structure that is given."]}, "run_times": {"this_property": ["Our DFT code, r²SCAN+U+rVV10 single point with Bader charges (64 atoms, 40 k-points, spin-polarised): 4.8 min on 32 vCPUs (AMD EPYC)."]}}